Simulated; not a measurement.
{"formula": "C16H6AuCuF10N2", "space_group": "P1", "property": "band gap", "method": {"name": "HSE06, without phonons or spin–orbit coupling, but for the values that name the coupling", "program": "dft", "known_error": ""}, "notes": ["The change that spin–orbit coupling makes to the gap is from HSE06 made self-consistent with it.", "Coordinates of k are in the reciprocal axes of the conventional cell."], "values": {"band_gap_eV": 3.73, "gap_type": "direct", "valence_top_at": "zone-boundary point k = (0, 0.5, 0)", "conduction_bottom_at": "zone-boundary point k = (0, 0.5, 0)", "least_direct_gap_eV": 3.73, "band_gap_with_spin_orbit_eV": 3.62, "least_direct_gap_with_spin_orbit_eV": 3.62}, "structure": {"cell": {"a": 6.357, "b": 7.461, "c": 8.744, "alpha": 83.52, "beta": 88.26, "gamma": 78.82}, "sites": [["Cu", "1a", 0.0013, -0.0016, 0.0004], ["Au", "1a", 0.4398, 0.9968, 0.9951], ["C", "1a", 0.0936, 0.6344, 0.8821], ["C", "1a", 0.1389, 0.4686, 0.8087], ["C", "1a", 0.1689, 0.1076, 0.5111], ["C", "1a", 0.2042, 0.9322, 0.4661], ["C", "1a", 0.2077, 0.2523, 0.4067], ["C", "1a", 0.2828, 0.2174, 0.2608], ["C", "1a", 0.2759, 0.9053, 0.3176], ["C", "1a", 0.32, 0.0444, 0.2096], ["C", "1a", 0.5655, 0.949, 0.7821], ["C", "1a", 0.6041, 0.7772, 0.729], ["C", "1a", 0.6134, 0.0891, 0.6769], ["C", "1a", 0.6871, 0.0646, 0.5283], ["C", "1a", 0.6817, 0.7445, 0.5829], ["C", "1a", 0.7397, 0.525, 0.1753], ["C", "1a", 0.7221, 0.8905, 0.4808], ["C", "1a", 0.8069, 0.3574, 0.1062], ["N", "1a", 0.0547, 0.7695, 0.9383], ["N", "1a", 0.8692, 0.2217, 0.0541], ["H", "1a", -0.0103, 0.4359, 0.7712], ["H", "1a", 0.2427, 0.4875, 0.7091], ["H", "1a", 0.2212, 0.3544, 0.8881], ["H", "1a", 0.6292, 0.5034, 0.2702], ["H", "1a", 0.6586, 0.6343, 0.0912], ["H", "1a", 0.88, 0.5666, 0.2192], ["F", "1a", 0.0958, 0.1386, 0.6524], ["F", "1a", 0.173, 0.4224, 0.4495], ["F", "1a", 0.17, 0.7905, 0.566], ["F", "1a", 0.303, 0.7315, 0.2808], ["F", "1a", 0.3157, 0.365, 0.1643], ["F", "1a", 0.5855, 0.2622, 0.7157], ["F", "1a", 0.5663, 0.6284, 0.822], ["F", "1a", 0.7153, 0.5755, 0.5376], ["F", "1a", 0.7219, 0.2078, 0.4302], ["F", "1a", 0.7954, 0.8621, 0.339]], "relaxed_in": "r²SCAN+rVV10", "starting_structure": "a measured one from the Crystallography Open Database"}, "ground_state": {"method": "r²SCAN+rVV10", "program": "dft", "energy_above_hull_meV_per_atom": 397, "band_gap_eV": 2.73, "band_gap_with_spin_orbit_eV": 2.65, "magnetic_order": "none"}, "notes_on_the_results": {"notes": ["The remaining notes are on the crystal's structure and ground state.", "Its volume ends 8% smaller than in the measured structure from which it began. The calculation leaves out thermal and zero-point expansion."]}, "run_times": {"this_property": ["HSE06 single point with band energies (36 atoms, 24 k-points, bands at 3 k-points): 70 s on 16 vCPUs (Intel Xeon).", "HSE06 single point (36 atoms, 12 k-points): 11 s on 16 vCPUs (AMD EPYC).", "HSE06+SOC single point (36 atoms, 12 k-points): 4.6 min on 16 vCPUs (Intel Xeon).", "Together these used 95 vCPU-minutes."]}}